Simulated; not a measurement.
{"formula": "AgGeTeO6", "space_group": "C2/c", "property": "infrared spectrum", "method": {"name": "r²SCAN, from the harmonic vibrations at Γ and the Born charges, with those charges from Berry phases, and with the electronic permittivity in HSE06", "program": "dft", "known_error": "In our tests of r²SCAN on 200 measured infrared and Raman lines of 41 crystals, half of the frequencies were within 1.6% and nine in ten within 7%, soft ones worst, but no intensity was compared with a measurement; none of those tests was on a magnet."}, "notes": ["In our tests HSE06's electronic permittivity was 5% below the measured one in MnO, and 7 to 25% below PBEsol+U's in four oxides.", "By symmetry, the optical modes are 11Ag + 13Bg, seen in Raman spectra alone; and 13Au + 14Bu, seen in infrared spectra alone.", "Only a few kinds of bond are examined in naming a mode's motion, so it may also stretch others.", "The lines are at their harmonic, transverse frequencies. Stability away from Γ wasn't calculated. Intensities are areas, averaged over directions and for a mole of the formula as it's written. A relative one has the largest as 100, and is null where symmetry forbids the line. Brackets give the direction of the field that is absorbed. Only the main shares of the kinetic energy are given.", "The values leave out spin–orbit coupling.", "The remaining notes are on the crystal's structure and ground state.", "r²SCAN can choose the wrong magnetic order, or give one to a crystal that really has none."], "caution": "Some of these results are doubtful; see the notes after them.", "structure": {"cell": {"a": 5.027, "b": 8.854, "c": 9.692, "beta": 93.04}, "sites": [["Ag", "4a", 0, 0, 0], ["Ge", "4e", 0, 0.3635, 0.25], ["Te", "4e", 0, 0.6972, 0.25], ["O", "8f", 0.1408, 0.4734, 0.8577], ["O", "8f", 0.1939, 0.2201, 0.3556], ["O", "8f", 0.1968, 0.154, 0.8622]], "relaxed_in": "r²SCAN", "starting_structure": "a calculated one from the Alexandria database"}, "values": {"infrared_active_lines": 27, "strongest_line_cm-1": 550, "its_intensity_km_per_mol": 1396, "total_intensity_km_per_mol": 6346, "highest_polar_longitudinal_frequency_cm-1": 732, "lines": [{"frequency_cm-1": 54, "symmetry": "Bg", "relative_intensity": null, "raman_active": true, "kinetic_energy": "Te 46%, O 32%, Ge 22%"}, {"frequency_cm-1": 67, "symmetry": "Ag", "relative_intensity": null, "raman_active": true, "kinetic_energy": "Te 41%, O 32%, Ge 27%"}, {"frequency_cm-1": 95, "symmetry": "Bu (⊥ b)", "relative_intensity": 0, "raman_active": false, "kinetic_energy": "Ag 93%"}, {"frequency_cm-1": 100, "symmetry": "Au (∥ b)", "relative_intensity": 0, "raman_active": false, "kinetic_energy": "Ag 88%"}, {"frequency_cm-1": 118, "symmetry": "Bg", "relative_intensity": null, "raman_active": true, "kinetic_energy": "Te 50%, O 33%, Ge 16%"}, {"frequency_cm-1": 144, "symmetry": "Au (∥ b)", "relative_intensity": 2, "raman_active": false, "kinetic_energy": "Ag 87%"}, {"frequency_cm-1": 156, "symmetry": "Bg", "relative_intensity": null, "raman_active": true, "kinetic_energy": "Ge 63%, Te 30%"}, {"frequency_cm-1": 162, "symmetry": "Bu (⊥ b)", "relative_intensity": 7, "raman_active": false, "kinetic_energy": "Ag 68%, O 22%"}, {"frequency_cm-1": 164, "symmetry": "Bu (⊥ b)", "relative_intensity": 1, "raman_active": false, "kinetic_energy": "Ge 56%, Te 36%"}, {"frequency_cm-1": 168, "symmetry": "Bu (⊥ b)", "relative_intensity": 3, "raman_active": false, "kinetic_energy": "Ag 69%, Te 17%"}, {"frequency_cm-1": 182, "symmetry": "Au (∥ b)", "relative_intensity": 0, "raman_active": false, "kinetic_energy": "Ag 89%"}, {"frequency_cm-1": 228, "symmetry": "Bu (⊥ b)", "relative_intensity": 0, "raman_active": false, "kinetic_energy": "O 94%"}, {"frequency_cm-1": 236, "symmetry": "Au (∥ b)", "relative_intensity": 0, "raman_active": false, "kinetic_energy": "O 89%"}, {"frequency_cm-1": 241, "symmetry": "Ag", "relative_intensity": null, "raman_active": true, "kinetic_energy": "O 92%"}, {"frequency_cm-1": 246, "symmetry": "Bg", "relative_intensity": null, "raman_active": true, "kinetic_energy": "O 96%"}, {"frequency_cm-1": 294, "symmetry": "Bu (⊥ b)", "relative_intensity": 2, "raman_active": false, "kinetic_energy": "O 69%, Ge 16%"}, {"frequency_cm-1": 294, "symmetry": "Bg", "relative_intensity": null, "raman_active": true, "kinetic_energy": "O 85%"}, {"frequency_cm-1": 324, "symmetry": "Bu (⊥ b)", "relative_intensity": 40, "raman_active": false, "kinetic_energy": "O 62%, Ge 36%"}, {"frequency_cm-1": 325, "symmetry": "Au (∥ b)", "relative_intensity": 36, "raman_active": false, "kinetic_energy": "O 86%"}, {"frequency_cm-1": 328, "symmetry": "Bg", "relative_intensity": null, "raman_active": true, "kinetic_energy": "O 66%, Ge 34%"}, {"frequency_cm-1": 335, "symmetry": "Ag", "relative_intensity": null, "raman_active": true, "kinetic_energy": "O 86%"}, {"frequency_cm-1": 338, "symmetry": "Au (∥ b)", "relative_intensity": 2, "raman_active": false, "kinetic_energy": "O 66%, Te 20%"}, {"frequency_cm-1": 339, "symmetry": "Bu (⊥ b)", "relative_intensity": 4, "raman_active": false, "kinetic_energy": "O 41%, Te 27%, Ge 26%"}, {"frequency_cm-1": 339, "symmetry": "Ag", "relative_intensity": null, "raman_active": true, "kinetic_energy": "Te 43%, Ge 42%, O 16%"}, {"frequency_cm-1": 341, "symmetry": "Au (∥ b)", "relative_intensity": 0, "raman_active": false, "kinetic_energy": "O 44%, Ge 31%, Te 23%"}, {"frequency_cm-1": 342, "symmetry": "Bg", "relative_intensity": null, "raman_active": true, "kinetic_energy": "O 37%, Ge 32%, Te 30%"}, {"frequency_cm-1": 352, "symmetry": "Ag", "relative_intensity": null, "raman_active": true, "kinetic_energy": "O 95%"}, {"frequency_cm-1": 462, "symmetry": "Ag", "relative_intensity": null, "raman_active": true, "kinetic_energy": "O 96%", "motion": "stretches Ge–O"}, {"frequency_cm-1": 466, "symmetry": "Bg", "relative_intensity": null, "raman_active": true, "kinetic_energy": "O 92%", "motion": "stretches Ge–O"}, {"frequency_cm-1": 477, "symmetry": "Au (∥ b)", "relative_intensity": 28, "raman_active": false, "kinetic_energy": "O 93%", "motion": "stretches Ge–O"}, {"frequency_cm-1": 481, "symmetry": "Bu (⊥ b)", "relative_intensity": 22, "raman_active": false, "kinetic_energy": "O 95%", "motion": "stretches Ge–O"}, {"frequency_cm-1": 530, "symmetry": "Bg", "relative_intensity": null, "raman_active": true, "kinetic_energy": "O 91%", "motion": "stretches Ge–O and Te–O"}, {"frequency_cm-1": 542, "symmetry": "Au (∥ b)", "relative_intensity": 80, "raman_active": false, "kinetic_energy": "O 88%", "motion": "stretches Ge–O and Te–O"}, {"frequency_cm-1": 542, "symmetry": "Bu (⊥ b)", "relative_intensity": 81, "raman_active": false, "kinetic_energy": "O 89%", "motion": "stretches Ge–O"}, {"frequency_cm-1": 546, "symmetry": "Ag", "relative_intensity": null, "raman_active": true, "kinetic_energy": "O 88%", "motion": "stretches Ge–O and Te–O"}, {"frequency_cm-1": 550, "symmetry": "Bu (⊥ b)", "relative_intensity": 100, "raman_active": false, "kinetic_energy": "O 75%, Ge 17%", "motion": "stretches Ge–O"}, {"frequency_cm-1": 563, "symmetry": "Bg", "relative_intensity": null, "raman_active": true, "kinetic_energy": "O 98%", "motion": "stretches Te–O"}, {"frequency_cm-1": 589, "symmetry": "Bg", "relative_intensity": null, "raman_active": true, "kinetic_energy": "O 86%", "motion": "stretches Ge–O"}, {"frequency_cm-1": 592, "symmetry": "Bu (⊥ b)", "relative_intensity": 3, "raman_active": false, "kinetic_energy": "O 99%", "motion": "stretches Te–O"}, {"frequency_cm-1": 606, "symmetry": "Ag", "relative_intensity": null, "raman_active": true, "kinetic_energy": "O 100%", "motion": "stretches Te–O"}, {"frequency_cm-1": 609, "symmetry": "Au (∥ b)", "relative_intensity": 0, "raman_active": false, "kinetic_energy": "O 100%", "motion": "stretches Te–O"}, {"frequency_cm-1": 647, "symmetry": "Bu (⊥ b)", "relative_intensity": 29, "raman_active": false, "kinetic_energy": "O 92%", "motion": "stretches Te–O"}, {"frequency_cm-1": 659, "symmetry": "Bg", "relative_intensity": null, "raman_active": true, "kinetic_energy": "O 86%", "motion": "stretches Te–O"}, {"frequency_cm-1": 660, "symmetry": "Ag", "relative_intensity": null, "raman_active": true, "kinetic_energy": "O 100%", "motion": "stretches Ge–O"}, {"frequency_cm-1": 665, "symmetry": "Au (∥ b)", "relative_intensity": 0, "raman_active": false, "kinetic_energy": "O 99%", "motion": "stretches Ge–O"}, {"frequency_cm-1": 684, "symmetry": "Ag", "relative_intensity": null, "raman_active": true, "kinetic_energy": "O 97%", "motion": "stretches Te–O"}, {"frequency_cm-1": 698, "symmetry": "Ag", "relative_intensity": null, "raman_active": true, "kinetic_energy": "O 100%", "motion": "stretches Te–O"}, {"frequency_cm-1": 700, "symmetry": "Au (∥ b)", "relative_intensity": 0, "raman_active": false, "kinetic_energy": "O 100%", "motion": "stretches Te–O"}, {"frequency_cm-1": 703, "symmetry": "Au (∥ b)", "relative_intensity": 6, "raman_active": false, "kinetic_energy": "O 97%", "motion": "stretches Te–O"}, {"frequency_cm-1": 714, "symmetry": "Bu (⊥ b)", "relative_intensity": 4, "raman_active": false, "kinetic_energy": "O 94%", "motion": "stretches Te–O"}, {"frequency_cm-1": 714, "symmetry": "Bg", "relative_intensity": null, "raman_active": true, "kinetic_energy": "O 92%", "motion": "stretches Te–O"}]}, "ground_state": {"method": "r²SCAN", "program": "dft", "energy_above_hull_meV_per_atom": 7, "magnetic_order": "antiferromagnetic", "kind_of_order_is_decided_in_this_method": false}, "notes_on_the_results": {"notes": ["The second strongest line, at 542 cm⁻¹, is 81% as strong as the strongest, so a small error could make them change places.", "The Born charges, as means over directions and each element's atoms, are 2.52 for Ag, 4.06 for Ge, 5.25 for Te and −1.97 for O. A line's dipole needn't follow from the mean Born charges, since their principal values run from 1.62 to 3.13 for Ag, from 3.12 to 5.46 for Ge, from 3.50 to 6.64 for Te and from −3.01 to −1.01 for O.", "The remaining notes are on the crystal's structure and ground state.", "The crystal's relaxation began in space group P-31c with 18 atoms in the primitive cell, and didn't keep that symmetry.", "The magnetic order is undecided, since the states that were compared may fill their orbitals differently.", "Against the structure on which the magnetic orders were first compared, the lowest one's relaxation strains the crystal by up to 2.9% and shifts atoms by up to 0.30 Å.", "Without a U, the gap in r²SCAN of a compound with moments on an open d shell can be several times too narrow."]}, "run_times": {"this_property": ["r²SCAN finite-difference Γ-point phonons with their ground state (36 atoms, 90 k-points, spin-polarised): 37 min on 16 vCPUs (Intel Xeon).", "r²SCAN single point with Berry-phase polarisation, 28 runs (36 atoms, 160 k-points, spin-polarised): 51 s to 10 min each on 16 vCPUs, summing to 1.9 h.", "HSE06 single point (36 atoms, 24 k-points, spin-polarised): 1.9 min on 16 vCPUs (Intel Xeon).", "HSE06 DFPT permittivity and Born charges with their ground state (36 atoms, 24 k-points, further k-points of its own for the field's response, spin-polarised): 31 min on 32 vCPUs (Intel Xeon).", "Together these used 57 vCPU-hours."]}}